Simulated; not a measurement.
{"formula": "Ag2Au2Ge", "space_group": "C2/m", "property": "relaxed structure and formation energy", "method": {"name": "r²SCAN", "program": "dft", "known_error": "On alloys and other crystals with few anions or none in our tests, it missed measured formation enthalpies by 0.05 eV per atom and volumes by 1.5% on average. Its competing phases and elements may have used any of our builds. Put on one zero, their energies agreed within 0.13 meV per atom in nine of ten, but about one magnetic run in fifty ended in another state."}, "notes": ["A learned potential took the relaxation's first steps, and DFT finished it. No distortion of lower symmetry was looked for, except any that an order of spins or orbitals brings, so the crystal may be unstable against one.", "The values with spin–orbit coupling rest on a further run, with no atom moved. All the others leave it out.", "The hull is built from a list of measured and predicted phases of these elements, in the same method. Most of those were relaxed by a learned potential and then loosely by DFT, which in a few left the potential's cell as it was.", "In our tests the cohesive energies of 22 transition metals missed by 0.4 eV per atom on average, and a compound carries its elements' errors in proportion.", "The states at the Fermi level are averaged over about 0.1 eV.", "A label such as Ag1 counts that element's sites, in the structure's order.", "The formation energy is relative to fcc Ag, fcc Au and diamond Ge.", "Our list of phases has no other structure of this formula, so none was compared."], "values": {"formation_energy_eV_per_atom": 0.065, "energy_above_hull_meV_per_atom": 128, "cohesive_energy_eV_per_atom": 3.23, "band_gap_eV": 0.0, "states_at_fermi_level_per_eV_per_atom": 0.26, "unenhanced_sommerfeld_coefficient_mJ_per_K2_per_mol_of_atoms": 0.62, "density_g_per_cm3": 12.79, "volume_Å3_per_atom": 17.72, "magnetic_order": "none", "formation_energy_with_spin_orbit_eV_per_atom": 0.065, "band_gap_with_spin_orbit_eV": 0.0, "states_at_fermi_level_with_spin_orbit_per_eV_per_atom": 0.27, "dimensions_of_bonding": 3, "is_polar": false, "nearest_neighbours_Å": {"Au–Ge": 2.65, "Ag–Ge": 2.79, "Ag–Au": 2.83}, "neighbours": {"Ag1": "3 Ge (1 at 2.79 and 2 at 3.02 Å), 7 Au at 2.83 to 3.03 Å and 2 Ag at 2.86 and 3.01 Å [cuboctahedron]", "Ag2": "5 Au (2 at 2.90, 1 at 2.94 and 2 at 3.08 Å), 3 Ge (1 at 2.91 and 2 at 3.07 Å) and 4 Ag (2 at 2.91, 1 at 2.94 and 1 at 3.01 Å) [cuboctahedron]", "Au1": "3 Ge (2 at 2.74 and 1 at 2.75 Å), 4 Au (1 at 2.82, 1 at 2.89 and 2 at 3.19 Å) and 5 Ag (1 at 2.85, 2 at 3.00 and 2 at 3.03 Å) [cuboctahedron]", "Au2": "1 Ge at 2.65 Å, 2 Au at 2.71 and 2.82 Å and 7 Ag at 2.83 to 3.08 Å", "Ge": "4 Au (1 at 2.65, 2 at 2.74 and 1 at 2.75 Å) and 6 Ag at 2.79 to 3.07 Å"}, "lowest_mixture_of_other_formulas": [{"formula": "AgAu", "space_group": "P4/mmm", "share_of_atoms": 0.8, "formation_energy_eV_per_atom": -0.079, "structure_is_by_analogy": true}, {"formula": "Ge", "share_of_atoms": 0.2}], "energy_above_that_mixture_meV_per_atom": 128}, "structure": {"cell": {"a": 9.317, "b": 4.461, "c": 8.597, "beta": 97.25}, "sites": [["Ag", "4i", 0.044, 0, 0.3465], ["Ag", "4i", 0.1584, 0, 0.0341], ["Au", "4i", 0.3493, 0, 0.4352], ["Au", "4i", 0.4691, 0, 0.1496], ["Ge", "4i", 0.256, 0, 0.7259]], "relaxed_in": "r²SCAN", "before_relaxation": {"source": "a calculated one from the Alexandria database", "space_group": "C2/m", "cell": {"a": 9.395, "b": 4.483, "c": 8.708, "beta": 96.96}, "sites": [["Ag", "4i", 0.0434, 0, 0.3467], ["Ag", "4i", 0.1568, 0, 0.0387], ["Au", "4i", 0.3485, 0, 0.44], ["Au", "4i", 0.4641, 0, 0.1497], ["Ge", "4i", 0.2564, 0, 0.7333]]}}, "notes_on_the_results": {"notes": ["No lower state came from starting with parallel spins.", "Its electrons could fill whole bands, but these overlap the next by at least 1.88 eV."]}, "run_times": {"relaxation_and_ground_state": ["The learned potential PET-MAD, first guess at the structure, which DFT may not use (10 atoms): 10 s on 4 vCPUs (AMD EPYC).", "r²SCAN single point, 2 runs (10 atoms): 10 s (64 k-points, spin-polarised) and 16 s (180 k-points, light settings) on 4 vCPUs.", "r²SCAN single point, 3 runs (10 atoms): from 7 s (180 k-points, spin-polarised, light settings) to 29 s (540 k-points) on 16 vCPUs (Intel Xeon), summing to 45 s.", "r²SCAN relaxation, 2 runs (10 atoms): 25 s (240 k-points, 9 steps) and 52 s (540 k-points, 5 steps) on 16 vCPUs (Intel Xeon).", "r²SCAN single point with band energies (10 atoms, 300 k-points, bands at 347 k-points): 22 s on 16 vCPUs (Intel Xeon).", "r²SCAN single point with density of states (10 atoms, 144 k-points, 1,152-point k-mesh for the density of states): 14 s on 16 vCPUs (Intel Xeon).", "r²SCAN+SOC single point with density of states (10 atoms, 144 k-points, 1,152-point k-mesh for the density of states): 80 s on 16 vCPUs (Intel Xeon).", "Together these used 66 vCPU-minutes."]}}